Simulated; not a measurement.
{"formula": "Ba5Rh2Au", "space_group": "I4/mcm", "property": "electric field gradients and quadrupole couplings", "method": {"name": "r²SCAN", "program": "dft", "known_error": "These runs use's own PAW data, which differ from the ground state's."}, "notes": ["The gradients are for atoms at rest. Vzz is the tensor's principal value of largest size. A coupling is the size of eQVzz/h, for the isotope's tabulated quadrupole moment Q (Stone, IAEA, INDC(NDS)-0833, 2021). A site's number counts its element's sites in the structure's order.", "Spin–orbit coupling is left out, which can move the gradients at and beside Au. In our tests it moved some heavy elements' by next to nothing, and Bi's in Bi₂Se₃ by over half."], "caution": "Some of these results are doubtful; see the notes after them.", "values": {"sites": {"Ba1": {"Vzz_1e21_V_per_m2": 6.28, "asymmetry": 0.0, "isotope": "137Ba", "quadrupole_coupling_size_MHz": 35.8, "highest_NQR_line_MHz": 17.9}, "Ba2": {"Vzz_1e21_V_per_m2": -3.92, "asymmetry": 0.24, "isotope": "137Ba", "quadrupole_coupling_size_MHz": 22.4, "highest_NQR_line_MHz": 11.3}, "Rh": {"Vzz_1e21_V_per_m2": -6.02, "asymmetry": 0.31}, "Au": {"Vzz_1e21_V_per_m2": -15.3, "asymmetry": 0.0, "Vzz_axis": "along c (towards a neighbouring Ba)", "isotope": "197Au", "quadrupole_coupling_size_MHz": 202, "highest_NQR_line_MHz": 101}}}, "structure": {"cell": {"a": 8.377, "c": 15.623}, "sites": [["Ba", "4c", 0, 0, 0], ["Ba", "16l", 0.1711, 0.6711, 0.1323], ["Rh", "8h", 0.3788, 0.8788, 0], ["Au", "4a", 0, 0, 0.25]], "relaxed_in": "r²SCAN", "starting_structure": "a calculated one from the Alexandria database"}, "ground_state": {"method": "r²SCAN", "program": "dft", "energy_above_hull_meV_per_atom": 12, "magnetic_order": "none"}, "notes_on_the_results": {"notes": ["By Löwdin's projections in the DFT code, Au's d orbitals hold 9.73 electrons, and dxy + dx²−y² − (dxz + dyz)/2 − dz² is +0.01, with z along the axis of Vzz. These counts move charge from anions to cations, so they compare only between sites with like neighbours, and to about 0.03 electron. A positive imbalance makes Vzz more positive, but uneven p orbitals, which aren't counted, often outweigh it.", "The gradient at Au is less sure than the known error says. Those of linear gold(I) were 11 to 38% too small, and those of square-planar gold(III) up to 1.9 mm/s off, most of all where the measured one is near zero.", "At Ba1, Ba2 and Rh, a coarser mesh of k-points may change the gradient by up to a quarter, or by 0.04 × 10²¹ V/m² where it is small."]}, "run_times": {"this_property": ["r²SCAN single point with electric field gradients (16 atoms, 392 k-points): 4.3 min on 4 vCPUs (Intel Xeon).", "r²SCAN single point with electric field gradients on a coarser k-mesh as a check (16 atoms, 200 k-points): 55 s on 4 vCPUs (Intel Xeon).", "r²SCAN single point (16 atoms, 200 k-points): 20 s on 16 vCPUs (AMD EPYC).", "Together these used 26 vCPU-minutes."]}}